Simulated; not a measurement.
{"material": "amorphous Hf₈₅Mg₁₀Al₅ oxide", "family": "amorphous high-κ oxides", "design": {"base": "Hf", "second": "Al", "second_percent": 5, "third": "Mg", "third_percent": 10, "fourth": null, "fourth_percent": 0, "nitrogen": 0}, "nominal_atomic_percent": {"Al": 1.74, "Hf": 29.57, "Mg": 3.48, "O": 65.22}, "method": "One cell of this glass, which learned potentials quenched from the melt and DFT then relaxed. One cell's values scatter about the glass's. Springs kept the hot anions from pairing. So fast a quench leaves more disorder than a real glass has, and the composition may really crystallise or unmix. VASP then calculated the cells in r²SCAN+rVV10 at one k-point, without spin. A cell counts as relaxed if no force is over 0.15 eV/Å. A learned potential proposes how the ions follow a strain or a field, and directions in which it slides are pinned. That can leave one cell's modulus a fifth too high. The moduli are Voigt's averages, an upper bound. Neighbours are counted within 1.32 times the cation's usual distance to its three nearest anions, and their means are over the cations. The mean bond length averages each kind of bond's median. The formation energy is from the elements' crystals and molecules, whose runs had their own cutoff and k-meshes, with no correction. The electrons' responses are plain r²SCAN's. The spectrum is of independent electrons on a finer mesh, with the empty bands raised by HSE06's shift. Tauc's line is fitted where α is 30,000 to 200,000 per cm, and no gap is given where it ends well below the cells' lowest transitions. The index is at 633 nm, from ε∞ in a finite field, with that spectrum's dispersion.", "check_against_measurements": {"summary": "Against measurements on dense films and bulk glasses of oxides and oxynitrides, this method's mean error, and its root-mean-square error in a change, were: density 1% low and 5% (45 cases); Young's modulus 18% low and 21% (29 cases); index 1% high and 3% (34 cases); dielectric constant κ 3% low and 37% (76 cases); Tauc gap 13% low and 23% (31 cases, and 1 with no value). Over amorphous materials of all sorts, they were 1% high and 2% for 50 bond lengths, and 1% high and 13% for 53 coordination numbers. No formation energy or thermal conductivity was compared.", "properties": {"density": {"bar": "met", "least_change_taken_as_resolved": "12%"}, "Young's modulus": {"bar": "missed, with an error in a change of 21% (23% among films), against a bar of 11% and 64% for predicting no change", "least_change_taken_as_resolved": "26%"}, "refractive index": {"bar": "missed, with an error in a change of 4.1% among films, against a bar of 3.5% and 19% for predicting no change", "least_change_taken_as_resolved": "7%"}, "dielectric constant κ": {"bar": "missed, with an error in a change of 37% (45% among films), against a bar of 15% and 90% for predicting no change", "least_change_taken_as_resolved": "57%"}, "Tauc gap": {"bar": "missed, with an error in a change of 23%, against a bar of 9% and 39% for predicting no change", "least_change_taken_as_resolved": "26%"}, "mean bond length": {"bar": "missed, with an error in a change of 2.7% among films, against a bar of 2% and 22% for predicting no change", "least_change_taken_as_resolved": "4%"}, "mean coordination number": {"bar": "missed, with an error in a change of 13% (15% among films), against a bar of 10% and 69% for predicting no change", "least_change_taken_as_resolved": "17%"}}}, "atoms_in_the_cell": {"Hf": 30, "Mg": 4, "O": 64}, "density_g_per_cm3": 8.922, "youngs_modulus_gpa": 131.82, "mean_coordination": 6.265, "mean_bond_length_angstrom": 2.1, "formation_energy_ev_per_atom": -3.663, "bulk_modulus_gpa": 127.226, "shear_modulus_gpa": 49.657, "failures": [], "structure_from_the_learned_potential": {"cubic_cell_side_angstrom": 10.673, "positions_angstrom": {"Hf": [[5.151, 8.159, 2.776], [9.369, 3.119, 10.377], [7.52, 6.408, 1.473], [7.316, 6.925, 8.441], [5.548, 8.767, 6.357], [5.838, 3.93, 9.953], [9.036, 4.369, 7.343], [5.087, 9.171, 10.283], [1.653, 8.586, 10.467], [7.134, 6.124, 4.943], [9.613, 9.918, 8.821], [8.796, 1.356, 6.072], [9.75, 7.603, 6.339], [6.87, 0.986, 9.224], [1.077, 2.488, 6.977], [3.935, 6.413, 8.286], [2.113, 3.768, 10.142], [10.123, 6.272, 10.308], [2.727, 5.781, 2.424], [0.065, 7.964, 2.684], [8.022, 9.596, 3.793], [5.206, 0.716, 4.482], [2.641, 10.155, 2.814], [10.539, 0.605, 0.994], [7.374, 0.986, 1.684], [1.928, 2.777, 3.209], [0.733, 5.122, 5.02], [2.758, 7.745, 5.015], [4.019, 1.367, 7.564], [5.668, 4.115, 2.829]], "Mg": [[0.98, 10.362, 5.879], [3.828, 4.207, 5.308], [9.209, 3.874, 2.7], [6.028, 3.742, 6.654]], "O": [[6.576, 10.489, 0.187], [6.151, 2.137, 2.964], [2.546, 2.724, 8.411], [8.957, 10.205, 2.0], [2.991, 7.825, 2.85], [9.296, 5.763, 5.345], [1.232, 1.062, 2.44], [2.576, 5.563, 9.409], [7.957, 3.119, 6.086], [4.803, 2.301, 5.828], [4.253, 4.938, 7.061], [4.611, 10.543, 6.367], [7.648, 5.071, 3.184], [0.989, 7.116, 5.914], [0.113, 8.007, 9.374], [0.566, 2.296, 0.021], [9.354, 7.342, 1.485], [6.023, 7.846, 0.874], [9.358, 6.391, 7.982], [0.066, 4.522, 9.569], [7.137, 5.401, 6.941], [4.189, 9.515, 4.123], [0.654, 10.352, 9.994], [8.022, 3.937, 9.039], [9.608, 8.42, 4.334], [5.647, 5.813, 9.23], [9.889, 2.407, 7.822], [8.027, 0.39, 7.68], [6.433, 4.708, 1.032], [0.777, 6.273, 3.273], [3.382, 8.233, 9.598], [6.278, 10.179, 2.792], [3.87, 9.631, 1.216], [8.082, 6.447, 10.208], [1.865, 4.126, 1.552], [9.268, 4.756, 0.96], [9.122, 2.168, 1.647], [7.178, 7.626, 3.245], [3.683, 3.874, 3.187], [2.045, 3.319, 5.269], [2.757, 5.758, 4.568], [7.593, 7.799, 6.303], [0.363, 4.442, 6.845], [0.15, 3.695, 3.697], [3.595, 7.908, 6.78], [5.3, 7.375, 4.862], [8.386, 0.866, 4.177], [1.008, 9.435, 1.623], [1.231, 6.893, 0.849], [2.187, 0.721, 6.97], [4.07, 3.469, 10.617], [10.221, 9.521, 6.923], [1.532, 9.309, 4.355], [6.978, 2.338, 0.1], [8.962, 0.827, 10.091], [6.728, 10.07, 5.306], [4.767, 6.097, 2.441], [5.765, 4.625, 4.787], [5.659, 8.166, 8.309], [5.752, 2.537, 8.334], [8.141, 8.735, 9.0], [4.944, 0.162, 8.983], [0.049, 1.35, 5.589], [3.418, 1.202, 3.579]]}}, "structure_relaxed_by_dft": {"cubic_cell_side_angstrom": 10.642, "positions_angstrom": {"Hf": [[5.13, 8.138, 2.759], [9.328, 3.115, 10.354], [7.527, 6.393, 1.476], [7.291, 6.887, 8.43], [5.55, 8.739, 6.343], [5.816, 3.918, 9.934], [9.014, 4.345, 7.317], [5.099, 9.142, 10.255], [1.652, 8.57, 10.421], [7.116, 6.097, 4.938], [9.575, 9.911, 8.784], [8.746, 1.334, 6.011], [9.72, 7.579, 6.338], [6.85, 0.99, 9.216], [1.071, 2.462, 6.937], [3.909, 6.402, 8.276], [2.088, 3.735, 10.116], [10.106, 6.262, 10.273], [2.704, 5.772, 2.394], [0.095, 7.96, 2.694], [7.996, 9.543, 3.751], [5.201, 0.715, 4.478], [2.647, 10.128, 2.796], [10.512, 0.599, 0.987], [7.35, 1.002, 1.72], [1.929, 2.762, 3.208], [0.742, 5.11, 5.024], [2.757, 7.718, 4.999], [4.007, 1.362, 7.55], [5.64, 4.117, 2.813]], "Mg": [[0.964, 10.325, 5.835], [3.822, 4.194, 5.286], [9.188, 3.862, 2.704], [6.008, 3.727, 6.631]], "O": [[6.563, 10.467, 0.216], [6.086, 2.138, 2.944], [2.529, 2.696, 8.383], [8.948, 10.167, 1.998], [2.972, 7.809, 2.843], [9.275, 5.739, 5.351], [1.269, 1.069, 2.383], [2.543, 5.539, 9.385], [7.935, 3.111, 6.04], [4.784, 2.305, 5.815], [4.23, 4.932, 7.041], [4.651, 10.524, 6.362], [7.634, 5.055, 3.186], [0.99, 7.098, 5.916], [0.121, 7.99, 9.324], [0.557, 2.282, 10.639], [9.35, 7.337, 1.483], [6.023, 7.816, 0.874], [9.328, 6.36, 7.972], [0.051, 4.501, 9.532], [7.109, 5.375, 6.926], [4.167, 9.482, 4.136], [0.653, 10.331, 9.946], [7.982, 3.925, 9.016], [9.572, 8.38, 4.33], [5.619, 5.799, 9.217], [9.85, 2.374, 7.774], [7.99, 0.41, 7.655], [6.428, 4.702, 1.03], [0.771, 6.255, 3.272], [3.391, 8.192, 9.583], [6.239, 10.136, 2.795], [3.887, 9.586, 1.229], [8.072, 6.433, 10.184], [1.839, 4.108, 1.541], [9.241, 4.755, 0.97], [9.105, 2.163, 1.649], [7.165, 7.603, 3.242], [3.662, 3.865, 3.166], [2.045, 3.309, 5.264], [2.752, 5.743, 4.548], [7.564, 7.759, 6.306], [0.369, 4.419, 6.844], [0.161, 3.694, 3.694], [3.593, 7.894, 6.767], [5.283, 7.352, 4.84], [8.281, 0.907, 4.096], [1.015, 9.417, 1.599], [1.246, 6.881, 0.848], [2.187, 0.696, 6.917], [4.052, 3.435, 10.609], [10.165, 9.509, 6.882], [1.501, 9.265, 4.305], [6.968, 2.342, 0.121], [8.927, 0.834, 10.064], [6.758, 10.028, 5.296], [4.739, 6.079, 2.415], [5.737, 4.62, 4.769], [5.648, 8.147, 8.302], [5.733, 2.536, 8.316], [8.114, 8.72, 8.98], [4.924, 0.169, 8.979], [0.035, 1.341, 5.523], [3.409, 1.198, 3.601]]}}, "run_times": ["melt and quench on the learned potential PET-MAD-S 1.6 (with VASP's single points, to correct its pressure), 6 runs (98 to 101 atoms): 2,801 to 7,864 s each on 4 vCPUs (AMD EPYC, Intel Xeon).", "r²SCAN+rVV10 relaxation in VASP, 6 runs (98 to 101 atoms): 353 to 877 s each on 16 vCPUs (AMD EPYC, Intel Xeon).", "r²SCAN response to a field in VASP, 4 runs (98 to 101 atoms): 1,023 to 2,465 s each on 16 vCPUs (AMD EPYC, Intel Xeon).", "r²SCAN+rVV10 force constants in VASP, 4 runs (98 to 101 atoms): 613 to 880 s each on 16 vCPUs (AMD EPYC, Intel Xeon).", "r²SCAN+rVV10 elastic constants in VASP, 6 runs (98 to 101 atoms): 1,000 to 1,740 s each on 16 vCPUs (AMD EPYC, Intel Xeon).", "HSE06 levels in VASP, 4 runs (98 to 101 atoms): 261 to 332 s each on 16 vCPUs (AMD EPYC, Intel Xeon).", "r²SCAN optical spectrum in VASP, 4 runs (98 to 101 atoms): 524 to 811 s each on 16 vCPUs (AMD EPYC, Intel Xeon)."]}